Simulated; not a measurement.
{"material": "amorphous SiO₂/largely crystalline HfO₂ with an oxide layer of 75% Tc and 25% Zr", "family": "dipole layers between amorphous silica and largely crystalline hafnia", "design": {"dopant": "Tc", "codopant": "Zr", "share": 25}, "added_cations_1e14_per_cm2": {"Tc": 5.44, "Zr": 1.81}, "method": "Learned potentials made this structure. NEP89 quenched the two films, and PET-MAD relaxed them, and then, with every mass set to 25 u, melted the middle of the stack at 5000 K, held it at 3200 K for 4.5 ps, cooled it to 1400 K in 9 ps and then to 100 K, and relaxed it. r²SCAN at 500 eV (PAW, Γ point, dipole correction) then relaxed it for up to 12 steps, towards 0.12 eV/Å. Atoms tagged 0 stayed where the potentials put them, and those tagged 2 moved as one body. The undoped stacks' and crystalline oxides' values were calculated beforehand in the DFT code, with the same PAW files. A threshold shift is the vacuum step of a blank, which is the same stack with a layer of HfO₂, less this stack's. In trials with Tc alone, no chain of bonds joined the silica to the hafnia in 8 of 11 cells. The shift of such a cell is that of two separate faces with the oxide between them, and not of a bonded gate stack.", "check_against_measurements": "This method missed its check: for six elements, differences between mean shifts were 0.32 V off, where 0.25 was allowed and predicting no change gives 0.44. That supports a large change's direction, and not its size. The other quantities are unchecked. No measured shift was compared for Tc. No measured shift was compared for Zr.", "limits": "There is no silicon channel, gate metal or fixed charge, and the layer was put at the interface by hand. The potentials have no explicit long-range electrostatics. PET-MAD's energies favour large dipoles more than r²SCAN's do, so it probably exaggerates differences between layers. The slab's free faces can set its gap. The melt's height is fixed by an assumed volume for each oxide, which the added thickness mostly repeats.", "note": "This is one small glass. Its step scatters from glass to glass by 0.6 to 1.2 V, depending on the layer, so only the mean of many is a prediction. A state's shares are as the DFT code divides it among the atoms, and another division would give other shares.", "zero_of_the_shifts": "The blank only adds HfO₂ to HfO₂, which should shift nothing, yet its vacuum step lies 0.26 ± 0.05 V from that of the stack with no layer, for an unknown cause. So the zero of these shifts is unsure by about that much, and those from the blank were mostly more negative than the measured ones. This layer's mean shift is negative from the blank and positive from the stack with no layer, so the calculation doesn't show which way it moves a threshold.", "left_out_of_the_mean_because": "the gap was under 0.2 eV", "r2SCAN": {"vacuum_step_hafnia_less_silica_eV": 0.059, "slab_gap_eV": 0.007, "highest_filled_state_shares": {"O": 0.39, "Si": 0.02, "Hf": 0.0, "Tc": 0.59, "Zr": 0.0}, "lowest_empty_state_shares": {"O": 0.96, "Si": 0.0, "Hf": 0.03, "Tc": 0.0, "Zr": 0.0}, "threshold_shift_V": -1.676, "largest_force_left_eV_per_angstrom": 0.462, "dopants": {"Tc": {"effective_coordination_number": 3.88, "oxygen_bond_angstrom": 1.733, "share_of_its_oxygens_on_Si": 0.17, "share_of_its_oxygens_on_Hf": 0.21}, "Zr": {"effective_coordination_number": 5.35, "oxygen_bond_angstrom": 2.084, "share_of_its_oxygens_on_Si": 0.0, "share_of_its_oxygens_on_Hf": 0.82}}, "Si_O_Si_bridges": 46, "oxygens_on_one_Si": 4, "O_O_bonds": 0}, "structure_from_the_learned_potentials": {"cell_angstrom": [10.5, 10.5, 32.0], "elements": "O O O O Si O Si O O O O O Si O O Si Si Si O Si Si O O O Si O Si O O Si O O O Si O O O O O Si Si O O Si O O O O O Si Si O O O O O O Si Si O Si O O O Si Si O O Si O O Si O O Hf Hf O O O O O O O O O Hf Hf O Hf O Hf Hf Hf Hf O O Hf O Hf O O O O O O O O Hf Hf O Hf Hf Hf O O O Hf O O O O O O Hf O Hf O O O O O O Hf Hf O O O Hf O O O O Hf Hf O Tc O O O O O Tc Tc O O O O O O O O O O O O O Tc Tc O O O O Zr Tc Zr O O", "tags": "101100001101111010111001000011101101111100010001011101000000111001010010112112121122211212111222212212111212222211222221211211111212212111122212111111111111111111111111111111111", "positions_angstrom": [[5.206, 9.564, 12.008], [8.443, 6.073, 7.979], [6.158, 2.66, 14.232], [3.825, 3.898, 17.062], [9.724, 2.888, 8.46], [2.887, 0.908, 8.165], [4.263, 3.494, 7.132], [10.034, 6.24, 5.969], [1.106, 9.166, 10.054], [0.532, 0.36, 11.818], [4.219, 4.968, 6.466], [9.876, 6.835, 10.089], [3.395, 1.804, 9.385], [3.885, 8.06, 10.35], [1.84, 6.407, 10.564], [7.697, 0.242, 5.99], [0.657, 1.81, 11.027], [8.454, 5.959, 6.346], [6.029, 1.57, 11.899], [4.193, 5.418, 12.228], [2.294, 3.272, 13.092], [3.634, 6.554, 8.327], [2.22, 6.694, 6.163], [5.358, 4.303, 12.54], [1.938, 1.7, 7.078], [7.77, 4.581, 5.755], [6.352, 8.117, 6.25], [4.83, 7.526, 6.105], [8.063, 5.167, 10.608], [5.669, 0.251, 10.975], [7.947, 5.613, 13.387], [3.028, 2.708, 6.376], [8.916, 8.915, 9.195], [9.06, 5.629, 9.393], [8.655, 2.882, 7.273], [9.888, 2.032, 9.971], [0.956, 2.865, 12.259], [4.307, 7.007, 12.702], [2.108, 1.993, 10.32], [5.277, 2.663, 12.855], [7.491, 9.409, 8.633], [9.236, 10.458, 5.546], [0.541, 7.594, 8.064], [1.168, 9.371, 11.668], [6.641, 9.567, 5.517], [3.904, 3.24, 8.725], [10.012, 4.357, 9.095], [6.731, 10.058, 9.955], [6.643, 8.289, 7.832], [3.319, 6.618, 9.888], [8.697, 4.904, 12.099], [2.651, 9.235, 12.309], [7.672, 0.173, 7.624], [0.392, 8.024, 12.204], [0.144, 10.117, 7.831], [0.609, 8.67, 5.662], [5.844, 3.1, 6.962], [0.024, 8.908, 8.912], [0.727, 7.261, 6.463], [7.322, 1.73, 5.438], [0.422, 6.655, 11.314], [8.362, 3.37, 12.586], [4.177, 5.453, 10.609], [1.306, 0.767, 5.906], [0.179, 10.134, 6.201], [4.035, 8.453, 11.919], [0.671, 2.4, 7.879], [10.263, 5.406, 12.121], [3.73, 6.478, 6.73], [7.495, 7.1, 5.704], [4.488, 0.882, 10.083], [7.357, 3.101, 6.344], [7.42, 5.912, 22.236], [2.195, 9.27, 22.418], [7.395, 7.121, 26.134], [0.172, 3.643, 22.169], [6.394, 5.15, 15.397], [8.543, 1.871, 26.562], [1.917, 4.413, 21.833], [8.869, 3.622, 24.749], [5.807, 10.489, 21.11], [8.631, 6.07, 16.852], [3.292, 5.368, 26.56], [0.895, 3.618, 24.556], [0.856, 8.87, 26.515], [4.365, 7.235, 19.188], [1.947, 1.398, 19.791], [8.544, 8.869, 26.562], [3.795, 0.154, 22.174], [6.143, 3.623, 24.549], [1.619, 8.147, 20.85], [0.424, 0.091, 22.293], [9.138, 7.121, 22.361], [7.395, 3.621, 26.136], [3.298, 8.875, 26.558], [6.102, 8.872, 26.503], [4.734, 8.873, 25.029], [9.285, 0.821, 18.569], [9.986, 8.872, 25.04], [3.297, 1.872, 26.558], [10.07, 8.846, 22.983], [3.614, 3.621, 24.741], [4.437, 9.01, 18.087], [3.397, 6.836, 21.045], [6.841, 4.265, 18.02], [3.619, 7.122, 24.749], [8.709, 3.498, 15.373], [4.734, 1.873, 25.029], [7.398, 0.12, 26.135], [0.853, 1.873, 26.517], [9.986, 1.872, 25.041], [2.148, 3.62, 26.139], [7.063, 10.476, 22.583], [10.163, 1.88, 22.994], [8.867, 7.124, 24.744], [6.098, 5.372, 26.506], [2.148, 7.121, 26.14], [6.145, 7.12, 24.547], [0.897, 7.124, 24.555], [4.922, 5.357, 22.813], [3.618, 0.124, 24.742], [1.128, 8.112, 16.852], [3.264, 9.125, 15.755], [2.152, 0.121, 26.14], [8.835, 0.156, 21.448], [5.826, 7.268, 22.283], [5.859, 7.694, 20.351], [3.447, 1.241, 15.77], [4.706, 1.7, 22.988], [0.85, 5.376, 26.507], [2.429, 8.015, 19.035], [8.54, 5.374, 26.559], [4.731, 5.371, 25.031], [5.138, 3.188, 18.963], [6.102, 1.874, 26.502], [4.883, 8.975, 22.954], [10.462, 7.125, 20.928], [3.686, 4.756, 21.188], [7.357, 1.974, 22.362], [8.87, 0.121, 24.749], [0.896, 0.12, 24.56], [6.145, 0.12, 24.549], [6.823, 3.926, 22.434], [9.982, 5.374, 25.035], [1.799, 3.11, 14.649], [1.897, 1.821, 15.94], [3.321, 2.951, 19.948], [3.509, 6.756, 17.114], [4.406, 5.224, 19.214], [8.685, 3.765, 21.319], [0.17, 2.359, 20.385], [2.536, 8.935, 17.259], [7.024, 5.636, 16.979], [5.602, 3.761, 20.921], [2.799, 4.8, 12.838], [9.292, 8.502, 18.809], [1.72, 5.115, 18.653], [3.661, 2.353, 12.912], [6.142, 6.928, 17.64], [9.278, 9.622, 16.308], [3.534, 0.089, 20.154], [4.579, 1.505, 18.102], [1.505, 2.416, 17.528], [2.028, 10.493, 17.848], [7.507, 8.462, 22.499], [0.853, 10.026, 20.36], [7.579, 3.953, 14.274], [8.756, 9.803, 17.894], [6.776, 1.874, 19.4], [0.831, 0.635, 15.425], [2.079, 1.331, 21.866], [9.961, 5.372, 22.987], [5.378, 0.061, 19.094], [2.666, 5.202, 17.26], [8.542, 1.905, 20.487], [7.008, 9.813, 17.922], [1.597, 5.216, 15.972]]}, "structure_after_r2SCAN": {"cell_angstrom": [10.5, 10.5, 32.0], "elements": "O O O O Si O Si O O O O O Si O O Si Si Si O Si Si O O O Si O Si O O Si O O O Si O O O O O Si Si O O Si O O O O O Si Si O O O O O O Si Si O Si O O O Si Si O O Si O O Si O O Hf Hf O O O O O O O O O Hf Hf O Hf O Hf Hf Hf Hf O O Hf O Hf O O O O O O O O Hf Hf O Hf Hf Hf O O O Hf O O O O O O Hf O Hf O O O O O O Hf Hf O O O Hf O O O O Hf Hf O Tc O O O O O Tc Tc O O O O O O O O O O O O O Tc Tc O O O O Zr Tc Zr O O", "tags": "101100001101111010111001000011101101111100010001011101000000111001010010112112121122211212111222212212111212222211222221211211111212212111122212111111111111111111111111111111111", "positions_angstrom": [[5.218, 9.604, 11.999], [8.443, 6.073, 7.979], [6.192, 2.721, 14.216], [3.883, 3.901, 17.525], [9.724, 2.888, 8.46], [2.887, 0.908, 8.165], [4.263, 3.494, 7.132], [10.034, 6.24, 5.969], [1.097, 9.195, 10.051], [0.543, 0.397, 11.821], [4.219, 4.968, 6.466], [9.893, 6.839, 10.087], [3.401, 1.803, 9.382], [3.9, 8.093, 10.331], [1.85, 6.451, 10.585], [7.697, 0.242, 5.99], [0.662, 1.835, 11.012], [8.454, 5.959, 6.346], [6.054, 1.621, 11.875], [4.203, 5.458, 12.218], [2.306, 3.307, 13.06], [3.634, 6.554, 8.327], [2.22, 6.694, 6.163], [5.384, 4.355, 12.53], [1.938, 1.7, 7.078], [7.77, 4.581, 5.755], [6.352, 8.117, 6.25], [4.83, 7.526, 6.105], [8.078, 5.199, 10.651], [5.692, 0.285, 10.974], [7.918, 5.654, 13.462], [3.028, 2.708, 6.376], [8.914, 8.906, 9.185], [9.064, 5.634, 9.406], [8.655, 2.882, 7.273], [9.88, 2.036, 9.963], [0.972, 2.933, 12.194], [4.326, 7.046, 12.677], [2.112, 1.979, 10.303], [5.301, 2.714, 12.833], [7.491, 9.409, 8.633], [9.236, 10.458, 5.546], [0.541, 7.594, 8.064], [1.172, 9.408, 11.666], [6.641, 9.567, 5.517], [3.904, 3.24, 8.725], [10.012, 4.357, 9.095], [6.747, 10.076, 9.952], [6.643, 8.289, 7.832], [3.325, 6.649, 9.888], [8.689, 4.975, 12.162], [2.663, 9.263, 12.282], [7.672, 0.173, 7.624], [0.385, 8.072, 12.2], [0.144, 10.117, 7.831], [0.609, 8.67, 5.662], [5.844, 3.1, 6.962], [0.024, 8.908, 8.912], [0.727, 7.261, 6.463], [7.322, 1.73, 5.438], [0.425, 6.694, 11.331], [8.36, 3.448, 12.681], [4.188, 5.483, 10.6], [1.306, 0.767, 5.906], [0.179, 10.134, 6.201], [4.05, 8.49, 11.9], [0.671, 2.4, 7.879], [10.251, 5.474, 12.174], [3.73, 6.478, 6.73], [7.495, 7.1, 5.704], [4.509, 0.901, 10.073], [7.357, 3.101, 6.344], [7.212, 5.773, 22.874], [1.969, 9.119, 22.902], [7.148, 7.002, 26.754], [-0.012, 3.526, 22.858], [6.484, 5.055, 15.678], [8.296, 1.753, 27.182], [1.747, 4.215, 22.474], [8.622, 3.504, 25.369], [5.623, 10.368, 21.792], [8.536, 5.854, 17.432], [3.045, 5.249, 27.18], [0.648, 3.5, 25.176], [0.609, 8.752, 27.135], [4.075, 7.129, 19.749], [1.773, 1.328, 20.483], [8.297, 8.751, 27.182], [3.612, -0.025, 22.766], [5.896, 3.505, 25.17], [1.325, 8.038, 21.309], [0.204, -0.035, 22.944], [8.925, 6.998, 22.954], [7.148, 3.503, 26.756], [3.051, 8.756, 27.178], [5.855, 8.754, 27.123], [4.487, 8.755, 25.649], [9.16, 0.959, 19.138], [9.739, 8.753, 25.66], [3.05, 1.753, 27.178], [9.844, 8.728, 23.595], [3.367, 3.503, 25.361], [4.339, 8.944, 18.746], [2.946, 6.659, 21.478], [6.635, 4.069, 18.371], [3.372, 7.003, 25.369], [8.739, 3.538, 15.434], [4.487, 1.755, 25.649], [7.151, 0.001, 26.755], [0.606, 1.754, 27.137], [9.739, 1.754, 25.661], [1.901, 3.501, 26.759], [6.904, 10.343, 23.237], [9.928, 1.744, 23.621], [8.62, 7.006, 25.364], [5.85, 5.254, 27.126], [1.901, 7.003, 26.76], [5.898, 7.001, 25.168], [0.65, 7.006, 25.175], [4.666, 5.259, 23.391], [3.37, 0.006, 25.362], [1.179, 8.321, 17.13], [3.404, 9.455, 16.456], [1.905, 0.002, 26.761], [8.629, 0.082, 22.074], [5.641, 7.138, 22.922], [5.515, 7.518, 21.006], [3.506, 1.448, 16.03], [4.464, 1.616, 23.572], [0.603, 5.257, 27.127], [2.193, 8.065, 19.512], [8.293, 5.256, 27.179], [4.484, 5.252, 25.651], [4.967, 3.121, 19.483], [5.855, 1.756, 27.122], [4.632, 8.816, 23.576], [10.124, 7.078, 21.423], [3.45, 4.654, 21.721], [7.076, 1.863, 23.044], [8.623, 0.003, 25.37], [0.649, 0.002, 25.18], [5.898, 0.002, 25.169], [6.528, 3.823, 23.045], [9.735, 5.256, 25.655], [1.783, 3.112, 14.584], [1.898, 1.891, 15.952], [3.088, 2.89, 20.441], [3.417, 6.738, 17.641], [4.23, 5.134, 19.755], [8.432, 3.601, 22.006], [0.006, 2.314, 21.046], [2.479, 9.122, 17.813], [6.914, 5.461, 17.377], [5.356, 3.658, 21.494], [2.816, 4.835, 12.818], [9.696, 8.697, 18.815], [1.554, 5.022, 18.869], [3.689, 2.401, 12.875], [6.02, 6.743, 18.013], [8.674, 10.139, 16.709], [3.372, 0.033, 20.78], [4.492, 1.396, 18.672], [1.353, 2.589, 17.399], [1.882, 10.636, 18.471], [7.302, 8.337, 23.102], [0.614, 9.993, 20.979], [7.588, 3.999, 14.368], [8.668, 9.959, 18.383], [6.608, 1.818, 20.05], [0.969, 0.541, 15.566], [1.893, 1.203, 22.528], [9.782, 5.28, 23.589], [5.253, -0.019, 19.743], [2.643, 5.15, 17.585], [8.374, 1.819, 21.067], [7.053, 9.586, 18.964], [1.776, 5.19, 16.151]]}, "run_times": ["melt and quench of 2 cells with the learned potential PET-MAD, 64 runs (177 atoms): 2,389 to 5,946 s each on 4 vCPUs (AMD EPYC, Intel Xeon).", "r²SCAN relaxation, 128 runs (177 atoms): 175 to 1,146 s each on 16 vCPUs (AMD EPYC, Intel Xeon).", "HSE06 single point, 2 runs (177 atoms): 829 to 1,433 s each on 16 vCPUs (AMD EPYC, Intel Xeon)."]}